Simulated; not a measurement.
{"formula": "Ag2Al2TeS3", "space_group": "C2", "property": "point defect", "of": {"defect": "Te vacancy"}, "method": {"name": "HSE06 supercell at one k-point, with the atoms held where r²SCAN left them after a search in PBEsol, and corrected for its size", "program": "VASP 6.6.1, with our DFT code for the band gap and the permittivities, and pydefect 0.10.1 for the correction", "known_error": "Seven anion vacancies' levels were 0.5 eV from measured ones on average."}, "notes": ["Charges from +2 to −4 were calculated, in a supercell of 48 atoms whose images lie 10.7 Å apart. There, at one mean-value k-point, away from Γ, VASP relaxed 21 defect structures with PBEsol, and then, with r²SCAN, the best at each charge that the defect held. A relaxation stops, often at its first step in the second functional, once it is predicted to gain under 4 meV more in the first or 8 meV in the second, and that gain is counted. One that runs out of steps may have up to 50 meV left. The size correction (after Kumagai and Oba) uses a static permittivity of 8.0 to 8.7 by axis.", "The remaining notes are on the crystal's structure and ground state.", "r²SCAN puts Cu's and Ag's filled d levels too high, so such a compound's gap is typically 0.6 to 1.1 eV too narrow, and can close."], "caution": "Some of these results are doubtful; see the notes after them.", "structure": {"cell": {"a": 12.043, "b": 5.796, "c": 6.028, "beta": 117.45}, "sites": [["Ag", "4c", 0.1412, 0, 0.8708], ["Al", "4c", 0.1313, 0.544, 0.3967], ["Te", "2a", 0, 0.3008, 0], ["S", "2b", 0, 0.7446, 0.5], ["S", "4c", 0.2496, 0.2874, 0.6989]], "relaxed_in": "r²SCAN", "starting_structure": "a calculated one from the Open Quantum Materials Database"}, "values": {"host_band_gap_eV": 2.6, "stable_charges": [2, 0, -1, -2], "transition_levels": [{"charges": "+2/0", "above_valence_band_eV": 1.1, "below_conduction_band_eV": 1.5}, {"charges": "0/-1", "above_valence_band_eV": 1.92, "below_conduction_band_eV": 0.68}, {"charges": "-1/-2", "above_valence_band_eV": 2.31, "below_conduction_band_eV": 0.29}]}, "ground_state": {"method": "r²SCAN", "program": "our DFT code", "energy_above_hull_meV_per_atom": 49, "magnetic_order": "none"}, "notes_on_the_results": {"notes": ["VASP then ran HSE06 on five of the defect's structures and on the perfect cell, with the atoms held. Those are the states that were stable in r²SCAN or might become so, and the hybrid hasn't tested any other charge. The valence-band top is the perfect cell's highest level, moved by r²SCAN's step from its k-point to the true top, and the gap of 2.6 eV is HSE06's by our DFT code. These values leave out spin–orbit coupling, which narrows the ground state's gap by 0.05 eV.", "As the Fermi level rises through the gap, the defect's charge goes from +2 to 0, then −1, then −2. (+2/0) lies 1.10 eV above the valence-band top and 1.50 eV below the conduction-band bottom. It takes more than one electron at once (negative U), and there the charge +1 lies 0.67 eV higher. (0/−1) lies 1.92 eV above the valence-band top and 0.68 eV below the conduction-band bottom. (−1/−2) lies 2.31 eV above the valence-band top and 0.29 eV below the conduction-band bottom.", "Counting from the valence-band top, the study from r²SCAN's energies, in the same gap, has (+2/0) at 0.93 eV; (0/−1) at 1.93 eV; (−1/−2) at 2.30 eV.", "At a charge of +2, its 2 nearest Al (at first 2.59 Å away) move about 0.75 Å outwards, and its 2 nearest Ag (at first 2.79 Å away) move about 0.45 Å outwards. At a charge of 0, one Ag atom nearby moves 1.9 Å towards the site, and then has 1 S at 2.65 Å, 2 Ag at 2.67 to 3.01 Å and 2 Al at 2.81 Å, while one other Ag atom moves 1.9 Å towards the site. At a charge of −1, with one unpaired electron and 53% of the atoms' spin on two Ag and two Al, one Ag atom nearby moves 2.0 Å towards the site, and then has 2 Al at 2.58 to 2.77 Å, 2 Ag at 2.72 to 2.96 Å and 1 S at 2.87 Å, while one other Ag atom moves 1.6 Å towards the site. At a charge of −2, one Ag atom nearby moves 2.3 Å, into the empty site, and then has 2 Al at 2.52 to 2.58 Å and 2 Ag at 2.65 to 2.68 Å, while one other Ag atom moves 1.6 Å.", "That near the conduction-band bottom, and at so high a charge, (−1/−2) may not lie in the gap at all, given the error of the correction for the cell's size.", "At a charge of −2 it has in effect become Ag on Te's site beside a vacancy of Ag. No barrier to that change was calculated, so a plain vacancy may persist, with other levels. Only the nearest neighbours are listed, so longer bonds may be left out.", "HSE06 often makes so wide a gap too narrow, by a few tenths of an eV or, in the widest, by over 2 eV, so levels may lie further from one edge or both than is given, and one just inside the true gap may be missed."]}, "run_times": {"this_property": ["Our DFT code, r²SCAN single point (8 atoms, 60 k-points): 9 s on 4 vCPUs (AMD EPYC).", "Our DFT code, HSE06 single point with band energies (8 atoms, 60 k-points, bands at 3 k-points): 64 s on 16 vCPUs (AMD EPYC).", "Our DFT code, r²SCAN single point with band energies (8 atoms, 5×5×5 k-mesh, bands at 4 k-points): 18 s on 4 vCPUs (AMD EPYC).", "Our DFT code, r²SCAN DFPT Γ-point phonons, permittivity and Born charges with their ground state (8 atoms, 96 k-points, further k-points of its own for the field's response): 30 s on 16 vCPUs (AMD EPYC).", "pydefect, finite-size charge corrections, 28 runs: 2 to 3 s each on 4 vCPUs (AMD EPYC), summing to 71 s.", "Its runs, timed or not, include those on the perfect crystal, and the semilocal search for the defect's structures."]}}